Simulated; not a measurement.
{"formula": "BaSi7P10", "space_group": "P1", "property": "point defect", "of": {"defect": "Ba vacancy"}, "method": {"name": "r²SCAN supercell at one k-point, searched from several starting structures in PBEsol, corrected for its size, and set against HSE06's band edges", "program": "VASP 6.6.1, with our DFT code for the band edges and the permittivity, and pydefect 0.10.1 for the correction", "known_error": "This sort of defect wasn't checked systematically, but donors' levels deeper than 0.1 eV were 0.4 eV from measured ones on average, and anion vacancies' 0.6 eV, and localised holes were up to 0.8 eV too deep; formation energies were 0.5 eV off for Schottky and Frenkel pairs, nearly all in halides, and a like calculation of neutral oxygen vacancies was 0.8 eV off."}, "notes": ["Charges from +4 to −2 were calculated, in a supercell of 54 atoms whose images lie 9.6 Å apart. There, at one mean-value k-point, away from Γ, VASP relaxed 80 defect structures with PBEsol, and then, with r²SCAN, the best at each charge that the defect held. A relaxation stops, often at its first step in the second functional, once it is predicted to gain under 4 meV more in the first or 8 meV in the second, and that gain is counted. One that runs out of steps may have up to 50 meV left. The size correction (after Kumagai and Oba) uses a static permittivity of 13.2 to 14.4 by axis.", "At a charge of 0 or above, the vacancy's holes can bond the anions around it in many ways. So further starting structures brought those anions together, or moved one towards the empty site. The most promising new structures, if any, were also relaxed in r²SCAN, and count where it finds them clearly lower. A still lower one isn't ruled out."], "caution": "Some of these results are doubtful; see the notes after them.", "structure": {"cell": {"a": 6.218, "b": 8.157, "c": 8.203, "alpha": 106.8, "beta": 98.75, "gamma": 105.32}, "sites": [["Ba", "1a", -0.002, 0.0011, 0.0004], ["Si", "1a", 0.0407, 0.825, 0.4482], ["Si", "1a", 0.2354, 0.586, 0.0878], ["Si", "1a", 0.4145, 0.2986, 0.7394], ["Si", "1a", 0.4861, 0.6427, 0.5236], ["Si", "1a", 0.5692, 0.0114, 0.3634], ["Si", "1a", 0.6651, 0.3833, 0.1722], ["Si", "1a", 0.9463, 0.4645, 0.6196], ["P", "1a", 0.1008, 0.3566, 0.8182], ["P", "1a", 0.2087, 0.7265, 0.6459], ["P", "1a", 0.2784, 0.092, 0.4575], ["P", "1a", 0.3527, 0.4327, 0.2535], ["P", "1a", 0.4493, 0.8453, 0.0837], ["P", "1a", 0.5436, 0.1678, 0.9136], ["P", "1a", 0.6659, 0.554, 0.7262], ["P", "1a", 0.7554, 0.9069, 0.5576], ["P", "1a", 0.8352, 0.255, 0.3486], ["P", "1a", 0.9178, 0.6393, 0.1659]], "relaxed_in": "r²SCAN", "starting_structure": "a calculated one from the Open Quantum Materials Database"}, "values": {"host_band_gap_eV": 1.38, "stable_charges": [2, -1, -2], "transition_levels": [{"charges": "+2/-1", "above_valence_band_eV": 0.58, "below_conduction_band_eV": 0.8}, {"charges": "-1/-2", "above_valence_band_eV": 0.71, "below_conduction_band_eV": 0.67}], "formation_energy_with_fermi_level_at_valence_band_top_eV": {"+4": 1.69, "+2": 1.06, "0": 2.45, "-1": 2.8, "-2": 3.51}, "formation_energy_with_fermi_level_in_mid_gap_eV": 2.11, "growth_for_these_energies": {"favours_the_defect": "most", "chemical_potentials_from_elements_at_0_K_eV": {"Ba": -3.79}, "in_equilibrium_with": ["solid SiP from the Materials Project", "solid SiP₂ from the Materials Project"]}, "opposite_growth": {"chemical_potentials_from_elements_at_0_K_eV": {"Ba": -2.75}, "in_equilibrium_with": ["solid BaSiP₂ from Alexandria", "solid BaSi₂P₂ (structure by analogy)"], "adds_to_formation_energy_eV": 1.04}, "unpaired_electrons": {"+2": 0, "-1": 1, "-2": 0}}, "ground_state": {"method": "r²SCAN", "program": "our DFT code", "energy_above_hull_meV_per_atom": 0, "magnetic_order": "none"}, "notes_on_the_results": {"notes": ["Aligned by the mean electrostatic potential, HSE06's valence-band top lies 0.29 eV below r²SCAN's, and its conduction-band bottom 0.09 eV above r²SCAN's, whose gap is 1.00 eV with the supercell's settings. Unless it is said below, a deep level stays put while those edges move, so its depth changes by that edge's shift.", "The level (+2/−1) takes more than one electron at once (negative U), and there the charge +1 lies 0.69 eV higher by a hydrogen-like estimate and 0 lies 0.23 eV higher. At the level (−1/−2) the hole is localised on and around one P (one with 1 Ba and 2 Si neighbours), though it is at the point of spreading. Its energy is taken from the orbital that it empties, in the distorted cell with that orbital filled, since r²SCAN would spread it out, and moves with the valence-band top from r²SCAN to HSE06. In our tests holes that spread this far over their neighbours came out 0.2 to 0.3 eV too deep in a cell of the usual size.", "At a charge of −2, its 12 nearest P (at first 3.43 to 3.76 Å away) move by under 0.05 Å on average. At a charge of +2, one P atom nearby moves 5.3 Å, into the empty site, and then has 3 P at 2.27 to 2.33 Å. At a charge of −1 the defect has the localised hole. 41% of its orbital is on one P, with 24% in all on two more P nearby. The first P's 2 bonds to Si, of 2.18 Å, lengthen by between 0.03 and 0.06 Å, and its bond to Ba, of 3.47 Å, lengthens by 0.05 Å.", "At a charge of 0 it or the atoms near it can rearrange, but the best such structure that was found misses being stable by 0.23 eV where it comes nearest: one P atom nearby moves 1.0 Å, and then has 2 Si at 2.34 Å and 1 P at 2.40 Å.", "The following capture's numbers are only for information, and aren't settled, since the carrier is loosely trapped, and in GaN such a one's emission came out 0.8 eV too low. At a charge of −1 the defect can capture an electron from the conduction-band bottom, which frees 0.67 eV. The atoms then move, by 1.6 amu^½ Å in mass-weighted distance, and give 0.15 eV to phonons, so the emission peaks at 0.52 eV. Of that relaxation, 0.04 eV is the correction for the cell's size, mostly for the ions' polarisation beyond it. The motion and its forces are only those within the cell. By the forces that set off that motion, the phonons' mean energy is 44 meV, and so the Huang–Rhys factor is 3.4. That makes the band 0.19 eV wide at half its height in the cold, and 0.23 eV at 300 K. The two states' parabolas cross 0.45 eV up, which is the classical barrier to capture without light. Any error in HSE06's gap passes into these energies.", "At a charge of +2 it has in effect become P on Ba's site beside a vacancy of P. No barrier to that change was calculated, so a plain vacancy may persist, with other levels. Only the nearest neighbours are listed, so longer bonds may be left out.", "The remaining notes are on the crystal's structure and ground state.", "At its size, the gap in r²SCAN is typically 20 to 40% too narrow, by our tests, and can be under half the real one."]}, "run_times": {"this_property": ["Our DFT code, r²SCAN single point (18 atoms, 36 k-points): 16 s on 4 vCPUs (AMD EPYC).", "Our DFT code, HSE06 single point with band energies (18 atoms, 45 k-points, bands at 5 k-points): 11 min on 32 vCPUs (AMD EPYC).", "Our DFT code, r²SCAN single point with band energies (18 atoms, 60 k-points, bands at 4 k-points): 9 s on 16 vCPUs (AMD EPYC).", "Our DFT code, r²SCAN DFPT Γ-point phonons, permittivity and Born charges with their ground state (18 atoms, 80 k-points, further k-points of its own for the field's response): 3.5 min on 16 vCPUs (AMD EPYC).", "pydefect, finite-size charge corrections, 51 runs: 2 to 4 s each on 4 vCPUs, summing to 2.1 min.", "Its runs, timed or not, include those on the perfect crystal, and any on an element, but not those behind its hull of competing phases."]}}